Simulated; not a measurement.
{"formula": "MgCd2(PO4)2", "space_group": "P-1", "property": "relaxed structure and formation energy", "method": {"name": "r²SCAN", "program": "dft", "known_error": "On oxides and halides in our tests, it missed measured formation enthalpies by 0.07 eV per atom and volumes by 1% on average. Its competing phases and elements may have used any of our builds. Put on one zero, their energies agreed within 0.13 meV per atom in nine of ten, but about one magnetic run in fifty ended in another state."}, "notes": ["A learned potential took the relaxation's first steps, and DFT finished it. No distortion of lower symmetry was looked for, except any that an order of spins or orbitals brings, so the crystal may be unstable against one.", "The hull is built from a list of measured and predicted phases of these elements, in the same method. Most of those were relaxed by a learned potential and then loosely by DFT, which in a few left the potential's cell as it was.", "A label such as O1 counts that element's sites, in the structure's order.", "The formation energy is relative to hcp Mg, hcp Cd, black P (measured enthalpies usually start from red P or else from white P, which lies higher) and O₂ molecules.", "Our list of phases has no other structure of this formula, so none was compared.", "The gap in r²SCAN is typically 20 to 30% too narrow, by our tests."], "structure": {"cell": {"a": 4.832, "b": 5.586, "c": 6.66, "alpha": 74.23, "beta": 84.3, "gamma": 70.25}, "sites": [["Mg", "1a", 0, 0, 0], ["Cd", "2i", 0.2892, 0.284, 0.3212], ["P", "2i", 0.3704, 0.3205, 0.7908], ["O", "2i", 0.2099, 0.6036, 0.6714], ["O", "2i", 0.2249, 0.2369, 0.0031], ["O", "2i", 0.3111, 0.697, 0.1732], ["O", "2i", 0.3598, 0.1245, 0.6663]], "relaxed_in": "r²SCAN", "before_relaxation": {"source": "a calculated one from the Open Quantum Materials Database", "space_group": "P-1", "cell": {"a": 4.824, "b": 5.557, "c": 6.691, "alpha": 74.24, "beta": 84.61, "gamma": 69.77}, "sites": [["Mg", "1a", 0, 0, 0], ["Cd", "2i", 0.2902, 0.2804, 0.3179], ["P", "2i", 0.3699, 0.3264, 0.7891], ["O", "2i", 0.2085, 0.6165, 0.6741], ["O", "2i", 0.2252, 0.2357, 0], ["O", "2i", 0.3088, 0.6958, 0.1726], ["O", "2i", 0.3588, 0.1327, 0.6609]]}}, "values": {"formation_energy_eV_per_atom": -2.283, "energy_above_hull_meV_per_atom": 32, "cohesive_energy_eV_per_atom": 4.85, "band_gap_eV": 3.71, "gap_is_direct": false, "least_direct_gap_eV": 3.83, "density_g_per_cm3": 4.48, "volume_Å3_per_atom": 12.52, "magnetic_order": "none", "dimensions_of_bonding": 3, "is_polar": false, "nearest_neighbours_Å": {"P–O": 1.53, "Mg–O": 1.98, "Cd–O": 2.24}, "neighbours": {"Mg": "6 O (2 at 1.98, 2 at 2.00 and 2 at 2.77 Å)", "Cd": "6 O (5 at 2.24 to 2.32 and 1 at 2.71 Å) [1 more O at 3.22 Å]", "P": "4 O at 1.53 to 1.56 Å", "O1": "1 P at 1.53 Å and 2 Cd at 2.28 and 2.71 Å", "O2 and O3": "1 P at 1.54 to 1.55 Å, 1 Mg at 1.98 to 2.00 Å and 1 Cd at 2.27 to 2.28 Å", "O4": "1 P at 1.56 Å, 2 Cd at 2.24 and 2.32 Å and 1 Mg at 2.77 Å"}, "shortest_distances_of_other_pairs_Å": {"Mg–P": 2.94, "Cd–Cd": 3.52, "Mg–Cd": 3.6}, "lowest_mixture_of_other_formulas": [{"formula": "Cd3(PO4)2", "space_group": "P2_1/c", "share_of_atoms": 0.667, "formation_energy_eV_per_atom": -2.045, "structure_is_from": "the Materials Project"}, {"formula": "Mg3(PO4)2", "space_group": "P2_1/c", "share_of_atoms": 0.333, "formation_energy_eV_per_atom": -2.855, "structure_is_from": "the Materials Project"}], "energy_above_that_mixture_meV_per_atom": 32}, "notes_on_the_results": {"notes": ["Through its 6 O, Mg shares edges with 2 P, and corners with 8 Cd and 2 P. Through its 6 O, Cd shares edges with 1 Cd and 1 P, and corners with 4 Mg, 2 Cd (Cd–O–Cd 152°) and 4 P. Through its 4 O, P shares edges with 1 Mg and 1 Cd, and corners with 1 Mg and 4 Cd.", "No moments survive from a start with parallel spins.", "The band gap is indirect, from a point near k = (0.38, 0.22, 0.4) to Γ. The least direct gap lies at Γ. Here k is in the reciprocal axes of the conventional cell."]}, "run_times": {"relaxation_and_ground_state": ["The learned potential PET-MAD, first guess at the structure, which DFT may not use (13 atoms): 16 s on 4 vCPUs (AMD EPYC).", "r²SCAN single point (13 atoms, 60 k-points, spin-polarised): 8 s on 4 vCPUs (AMD EPYC).", "r²SCAN single point (13 atoms, 240 k-points): 12 s on 16 vCPUs (Intel Xeon).", "r²SCAN relaxation (13 atoms, 60 k-points, 7 steps): 9 s on 16 vCPUs (Intel Xeon).", "r²SCAN single point with band energies (13 atoms, 60 k-points, bands at 230 k-points): 7 s on 16 vCPUs (Intel Xeon).", "r²SCAN single point with band energies (13 atoms, 60 k-points, bands at 30 k-points): 11 s on 4 vCPUs (Intel Xeon).", "Together these used 9.8 vCPU-minutes."]}}